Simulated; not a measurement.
{"formula": "Ba2Bi2O5", "space_group": "P2_1/c", "property": "point defect", "of": {"defect": "Cl on O's site", "site": ["O", "2a", 0, 0, 0]}, "method": {"name": "HSE06 supercell at one k-point, with the atoms relaxed from where r²SCAN left them after a search in PBEsol, and corrected for its size, with r²SCAN's changes of energy in a larger supercell of 108 atoms", "program": "VASP 6.6.1, with our DFT code for the band gap and the permittivities, and pydefect 0.10.1 for the correction", "known_error": "Twenty donors' levels were 0.13 eV from measured ones on average, but the eight deeper than 0.1 eV were 0.3 off and the worst 1.2; those tests had no larger supercell and no relaxation in the hybrid."}, "notes": ["Only the nearest neighbours are listed, so longer bonds may be left out. An element's sites are numbered in the order in which the structure lists them.", "In such a compound of Bi, HSE06's gap may be too wide as well as too narrow, and the levels' depths err with it.", "The remaining notes are on the crystal's structure and ground state.", "With spin–orbit coupling a gap in r²SCAN is usually too narrow, so it needn't be nearer the real one than the gap without."], "caution": "Some of these results are doubtful; see the notes after them.", "structure": {"cell": {"a": 7.415, "b": 7.543, "c": 6.167, "beta": 100.4}, "sites": [["Ba", "4e", 0.3664, 0.0759, 0.2243], ["Bi", "4e", 0.1293, 0.6199, 0.2298], ["O", "2a", 0, 0, 0], ["O", "4e", 0.3089, 0.7313, 0.961], ["O", "4e", 0.3138, 0.0874, 0.7567]], "relaxed_in": "r²SCAN", "starting_structure": "a calculated one from the Materials Project"}, "values": {"host_band_gap_eV": 3.01, "stable_charges": null, "transition_levels": [{"charges": "+1/-1", "above_valence_band_eV": null, "below_conduction_band_eV": null}]}, "ground_state": {"method": "r²SCAN", "program": "our DFT code", "energy_above_hull_meV_per_atom": 0, "magnetic_order": "none"}, "notes_on_the_results": {"notes": ["Charges from +1 to −1 were calculated, in a supercell of 54 atoms whose images lie 9.7 Å apart. There, at one mean-value k-point, away from Γ, VASP relaxed 27 defect structures with PBEsol, and then, with r²SCAN, the best at each charge that the defect held. A relaxation stops, often at its first step in the second functional, once it is predicted to gain under 4 meV more in the first or 8 meV in the second, and that gain is counted. One that runs out of steps may have up to 50 meV left. The size correction (after Kumagai and Oba) uses a static permittivity of 16 to 69 by axis. Each of three sites of O had its own search through the charges. The numbers here are for the site O1, on which the defect costs least in PBEsol at a charge of +1.", "VASP then relaxed the perfect cell and three of the defect's structures in HSE06, on the same lattice. The perfect cell's atoms moved by up to 0.03 Å, which gained 0.07 eV, and the defect's structures were given the same moves beforehand. The valence-band top is the perfect cell's highest level, moved by r²SCAN's step from its k-point to the true top. The gap of 3.01 eV is HSE06's by our DFT code on r²SCAN's structure, plus the 0.07 eV by which relaxing widened it at the cell's k-point. These values leave out spin–orbit coupling, which narrows the ground state's gap by 0.12 eV.", "With r²SCAN, VASP also relaxed the states that are stable or nearly so in a larger supercell, of 108 atoms whose images lie 12.9 Å apart, and corrected them likewise. That changed their energies by −0.08 eV at +1 and +0.22 eV at −1. HSE06 wasn't run in that cell, and its energies at those charges are given the same changes.", "As the Fermi level rises through the gap, the defect's charge seems to go from +1 to −1. (+1/−1) isn't settled: at a charge of 0, the search for a trapped electron found only one that has at most a quarter of its orbital on any one atom, and whose depth this method can't give. Such a carrier can still be a small polaron that one atom shares with its neighbours. By r²SCAN or r²SCAN+rVV10, with the self-interaction taken out, most that we examined had over two thirds of their orbital on seven atoms. Whatever that state's energy, the charges +1 and −1 cross 2.60 eV above the valence-band top and 0.40 eV below the conduction-band bottom, so the donor level is at least that deep. The charge of −1 may not be stable at all, since the state at a charge of 0 may lie lower.", "Counting from the valence-band top, the study from r²SCAN's energies, in HSE06's gap of 2.94 eV on r²SCAN's structure, has (+1/−1) unsettled at 2.61 eV. Not all of that study's levels are settled.", "At a charge of +1, it has 4 Bi at 2.72 to 3.31 Å, 2 Ba at 3.05 Å and 4 O at 3.18 to 3.25 Å, where O had 4 Bi at 2.25 to 3.28 Å, 2 Ba at 2.87 Å and 4 O at 3.06 to 3.09 Å. At a charge of −1, it has 4 Bi at 2.82 to 3.26 Å, 2 Ba at 3.02 Å and 4 O at 3.08 to 3.23 Å, where O had 4 Bi at 2.25 to 3.28 Å, 2 Ba at 2.87 Å and 4 O at 3.06 to 3.09 Å.", "The defect's own relaxation in HSE06 gained 0.01 eV at +1 and 0.04 eV at −1.", "The levels on the other sites are only for information, and are from r²SCAN's energies in the first supercell, counted from HSE06's valence-band top. On O3 it costs 0.15 eV more in mid-gap, and has (+1/0) at 2.50 eV; (0/−1) unsettled at 2.58 eV. On O2 it costs 0.72 eV more in mid-gap, and has (+1/0) at 2.20 eV; (0/−1) at 2.44 eV.", "These further numbers aren't settled. A state at a charge of 0 isn't counted, since a carrier is held only weakly or loosely, and a distortion that wasn't calculated might trap it. If it is counted, then by HSE06's own states, at +1, 0 and −1, the metastable (+1/0) lies 0.25 eV below the conduction-band bottom, and the uncounted state at a charge of 0 misses being stable by 0.15 eV.", "The remaining notes are on the crystal's structure and ground state.", "Learned potentials relaxed some other structures of this formula and put them higher, and DFT didn't calculate them, so one may still be lower.", "Without spin–orbit coupling, a wide gap in r²SCAN of an oxide of Bi is typically within about 10% of the measured edge of absorption."]}, "run_times": {"this_property": ["Our DFT code, r²SCAN single point (18 atoms, 36 k-points): 12 s on 4 vCPUs (AMD EPYC).", "Our DFT code, HSE06 single point with band energies (18 atoms, 36 k-points, bands at 6 k-points): 2.6 min on 16 vCPUs (AMD EPYC).", "Our DFT code, r²SCAN single point with band energies (18 atoms, 60 k-points, bands at 4 k-points): 21 s on 4 vCPUs (AMD EPYC).", "Our DFT code, r²SCAN DFPT Γ-point phonons, permittivity and Born charges with their ground state (18 atoms, 48 k-points, further k-points of its own for the field's response): 74 s on 16 vCPUs (AMD EPYC).", "Our DFT code, r²SCAN DFPT Γ-point phonons with their ground state (18 atoms, 160 k-points): 1.9 min on 16 vCPUs (AMD EPYC).", "pydefect, finite-size charge corrections, 36 runs: 2 to 5 s each on 4 vCPUs (AMD EPYC), summing to 1.9 min.", "Its runs, timed or not, include those on the perfect crystal, and the semilocal search for the defect's structures."]}}